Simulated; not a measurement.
{"formula": "Ti4CuAl3", "space_group": "Pmma", "property": "Bader charges", "method": {"name": "r²SCAN, with Bader's analysis of the density", "program": "our DFT code", "known_error": "In our tests on over 100 crystals, our DFT code's and VASP's mean charges of an element differed by 0.01 e in the median, and by about 0.3 e at most, in perchlorates, where our DFT code's match a calculation with all the electrons."}, "notes": ["Sites are numbered by element in the order of the structure's list, and are given only where an element's atoms differ by 0.05 e or more.", "A Bader charge is not an oxidation state: in a salt it's usually smaller, and in an alloy it also counts how the atoms share the space.", "Our own script averages the atoms' charges, and gives any maximum of the density on a bond between two like atoms of a non-metal or metalloid to those atoms.", "Electrons between the atoms, as in an electride, count as an atom's unless the density has a maximum there.", "The remaining notes are on the crystal's structure and ground state.", "r²SCAN can give a metal moments that are too large, or that the real one lacks, and can choose the wrong order."], "values": {"mean_charges_e": {"Ti": 0.85, "Cu": -1.32, "Al": -0.69}, "charges_of_unlike_sites_e": {"Al1": -0.45, "Al2": -0.65, "Al3": -0.97}, "mean_basin_volumes_Å3": {"Ti": 12.6, "Cu": 19.0, "Al": 18.7}}, "structure": {"cell": {"a": 9.175, "b": 5.567, "c": 4.918}, "sites": [["Ti", "4g", 0, 0.2464, 0], ["Ti", "4k", 0.25, 0.2425, 0.314], ["Cu", "2c", 0, 0, 0.5], ["Al", "2d", 0, 0.5, 0.5], ["Al", "2e", 0.25, 0, 0.8099], ["Al", "2f", 0.25, 0.5, 0.8169]], "relaxed_in": "r²SCAN", "starting_structure": "a calculated one from the Alexandria database"}, "ground_state": {"method": "r²SCAN", "program": "our DFT code", "energy_above_hull_meV_per_atom": 42, "magnetic_order": "antiferromagnetic"}, "run_times": {"this_property": ["Our DFT code, r²SCAN single point with Bader charges (32 atoms, 192 k-points, spin-polarised): 68 s on 16 vCPUs (AMD EPYC)."]}}